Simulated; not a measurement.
{"fragment": "OC(O)CFO", "formula": "C2O3F", "face": "Cu(111)", "about": "Part of a network of reactions for the thermal atomic layer deposition of Cu on itself. The slab was cut from the crystal at rev-vdW-DF2's lattice (a = 3.608 Å), and is 6.2 Å thick, with its lowest 50% of atoms held. In rev-vdW-DF2's tests of this slab with Cl, CO and an adatom, a finer k-mesh than the energies' moved an energy of adsorption by up to 0.02 eV (1.4%), a wider cell (where the site was the same) by 0.03 eV (2.2%), and more held layers by 0.04 eV (3.0%), where the percentages are of those energies' mean size.", "method": "Plane-wave PAW DFT. rev-vdW-DF2 made the structures and vibrations, from starts that learned potentials proposed, and r²SCAN+rVV10, optB88-vdW and RPBE are single points on those structures. optB88-vdW is close kin to rev-vdW-DF2, so their agreement shows little, and RPBE has no dispersion, so it binds large fragments too weakly. A star marks what is adsorbed. Each fragment is alone in its cell on a clean face, where a film that grows is crowded and rough. Energies are electronic, with no zero-point energy unless they say so. The slab is Cu64, with its lowest 32 atoms held, in a cell of 0.90 nm² by 25 Å, with a dipole correction. Its k-mesh is 2×2 shifted for structures and 4×4 shifted for energies, which are extrapolated from a Gaussian smearing of 0.2 eV. Each energy had a search for lower electronic states. rev-vdW-DF2's also tested for a magnet, and the other methods have spin only where it found one. Free molecules and solids were relaxed in rev-vdW-DF2 too, in cells and meshes of their own, and each method has one cutoff for them and the slab. Atoms count as bonded within 1.22 times the sum of their covalent radii plus 0.1 Å, and hollows of different stacking aren't told apart. Wavenumbers are with the slab held still, so by the reduced mass the stretch of a bond to one of its atoms is too low, by up to about half where that atom is much the lighter.", "search": "The learned potential PET-MAD relaxed 112 starts, which were made by docking it at random sites. It then tried 96 changes to the lowest. Another learned potential relaxed 144 more starts. DFT relaxed 5 of the proposed structures.", "known_errors": ["Against 9 binding energies of H, O and small molecules on Ru, Rh and Ir, derived from measurements, the mean absolute error was 0.33 eV (29% of the mean size) in rev-vdW-DF2, 0.49 (43%) in r²SCAN+rVV10, 0.33 (29%) in optB88-vdW and 0.29 (25%) in RPBE. In rev-vdW-DF2, all of them were too strong. RPBE's error is mostly that of NH₃ and two alkanes, which it binds too weakly or not at all. In rev-vdW-DF2, 7 differences between them of over 0.2 eV (0.61 on average) were 25% off, and 100% had the right sign. So rev-vdW-DF2 missed our pass mark (0.2 eV and 25%, with differences under 50% off and 85% right in sign). Trends between faces are barely tested. No measured case had a halogen, a precursor or a large ligand, or was on Mo or a compound.", "A random 75 early fragments were searched again, about three times as hard and from another seed. In rev-vdW-DF2 that found a state over 0.1 eV lower (3% of a mean formation energy) in 6 of them, by at most 0.8 eV. The larger ones among them had had about 50 to 65 starts on PET-MAD, where later ones have 112."], "formation_energy_eV": {"reaction": "3 H2O(g) + 2 CH4(g) + HF(g) → OC(O)CFO* + 7.5 H2(g)", "rev-vdW-DF2": 4.08, "r²SCAN+rVV10": 4.38, "optB88-vdW": 3.82, "RPBE": 5.16, "range": "1.34 eV, 31% of their mean size (0.56 eV without RPBE)", "signs": "agree"}, "in_rev-vdW-DF2": {"bonded": "O to 1 Cu (×2)", "bonds_to_the_slab_Å": {"O1–Cu(s)": [2.01], "O3–Cu(s)": [2.01]}, "own_bonds_Å": {"O1–C2": 1.26, "C2–O3": 1.26, "C2–C4": 1.52, "C4–O5": 1.19, "C4–F6": 1.36}, "bader_charge_e": -0.68, "bader_charges_e": {"O1": -1.13, "C2": 1.65, "O3": -1.13, "C4": 1.61, "O5": -1.08, "F6": -0.6}, "work_function_eV": {"clean": 5.02, "with_it": 5.85}, "d_band_centre_of_the_bonded_atoms_when_clean_eV": -2.44, "largest_move_of_a_slab_atom_Å": 0.09, "wavenumbers_cm-1": "15 20 52 78 85 127 170 273 356 452 675 746 758 836 1067 1364 1538 1841", "structure_Å": "O1 0.00 0.00 2.10; C2 0.58 -0.98 2.64; O3 1.18 -1.95 2.10; C4 0.51 -1.02 4.16; O5 -0.35 -1.50 4.83; F6 1.61 -0.42 4.70; Cu(s) -0.04 0.16 0.09; Cu(s) 1.26 -2.09 0.09"}, "run_times": ["a search for a fragment's poses with the learned potential PET-MAD (70 atoms): 1,125 s on 16 vCPUs (Intel Xeon).", "relaxations with a learned potential, and not DFT (70 atoms): 30 s on one shared H100.", "rev-vdW-DF2 relaxation of a slab, 6 runs (64 to 70 atoms): 33 to 473 s each on 16 vCPUs (AMD EPYC, Intel Xeon).", "rev-vdW-DF2 single point on a slab, with a search for lower electronic states, 3 runs (64 to 70 atoms): 22 to 405 s each on 16 vCPUs (AMD EPYC).", "r²SCAN+rVV10 single point on a slab, with a search for lower electronic states, 2 runs (64 to 70 atoms): 210 to 789 s each on 16 vCPUs (AMD EPYC, Intel Xeon).", "optB88-vdW single point on a slab, with a search for lower electronic states, 2 runs (64 to 70 atoms): 73 to 104 s each on 16 vCPUs (AMD EPYC, Intel Xeon).", "RPBE single point on a slab, with a search for lower electronic states, 2 runs (64 to 70 atoms): 50 to 153 s each on 16 vCPUs (AMD EPYC, Intel Xeon).", "rev-vdW-DF2 force constants of an adsorbate by finite differences in the DFT code (70 atoms): 458 s on 16 vCPUs (AMD EPYC)."]}